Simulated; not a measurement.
{"formula": "La2Pt3", "space_group": "Fdd2", "property": "electric field gradients and quadrupole couplings", "method": {"name": "r²SCAN", "program": "dft", "known_error": "These runs use's own PAW data, which differ from the ground state's."}, "notes": ["The gradients are for atoms at rest. Vzz is the tensor's principal value of largest size. A coupling is the size of eQVzz/h, for the isotope's tabulated quadrupole moment Q (Stone, IAEA, INDC(NDS)-0833, 2021). A site's number counts its element's sites in the structure's order.", "Spin–orbit coupling is left out, which can move the gradients at and beside Pt. In our tests it moved some heavy elements' by next to nothing, and Bi's in Bi₂Se₃ by over half."], "caution": "Some of these results are doubtful; see the notes after them.", "values": {"sites": {"La": {"Vzz_1e21_V_per_m2": 6.1, "asymmetry": 0.32, "isotope": "139La", "quadrupole_coupling_size_MHz": 30.4, "highest_NQR_line_MHz": 6.44}, "Pt1": {"Vzz_1e21_V_per_m2": -19.8, "asymmetry": 0.77, "Vzz_axis": "at 23° to its shortest bond (to Pt)"}, "Pt2": {"Vzz_1e21_V_per_m2": -29.2, "asymmetry": 0.63, "Vzz_axis": "towards a neighbouring Pt"}}}, "structure": {"cell": {"a": 9.715, "b": 15.923, "c": 5.792}, "sites": [["La", "16b", 0.0773, 0.2009, 0], ["Pt", "8a", 0, 0, 0.1636], ["Pt", "16b", 0.0655, 0.1228, 0.5063]], "relaxed_in": "r²SCAN", "starting_structure": "a calculated one from the Alexandria database"}, "ground_state": {"method": "r²SCAN", "program": "dft", "energy_above_hull_meV_per_atom": 47, "magnetic_order": "none"}, "notes_on_the_results": {"notes": ["By Löwdin's projections in the DFT code, Pt1's d orbitals hold 9.04 electrons, and dxy + dx²−y² − (dxz + dyz)/2 − dz² is +0.02, with z along the axis of Vzz; Pt2's d orbitals hold 9.00 electrons, and dxy + dx²−y² − (dxz + dyz)/2 − dz² is +0.07, with z along the axis of Vzz. These counts move charge from anions to cations, so they compare only between sites with like neighbours, and to about 0.03 electron. A positive imbalance makes Vzz more positive, but uneven p orbitals, which aren't counted, often outweigh it.", "The gradient at Pt1 and Pt2 is what is left of large parts that cancel.", "At La, a coarser mesh of k-points may change the gradient by up to a quarter, or by 0.04 × 10²¹ V/m² where it is small.", "We haven't compared a gradient at Pt1 and Pt2 with measurement, so the known error doesn't cover it.", "The remaining notes are on the crystal's structure and ground state.", "Another structure of this formula, one from Alexandria in space group Immm, lies 11 meV per atom below the crystal."]}, "run_times": {"this_property": ["r²SCAN single point with electric field gradients (10 atoms, 2,025 k-points): 1.9 min on 16 vCPUs (Intel Xeon).", "r²SCAN single point with electric field gradients on a coarser k-mesh as a check (10 atoms, 960 k-points): 2.5 min on 4 vCPUs (Intel Xeon).", "r²SCAN single point (10 atoms, 448 k-points): 2.5 min on 4 vCPUs (Intel Xeon).", "Together these used 50 vCPU-minutes."]}}